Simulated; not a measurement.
{"formula": "Y3CuO6", "space_group": "P-1", "property": "point defect", "of": {"defect": "N on O's site", "site": ["O", "2i", 0.1499, 0.2904, 0.388]}, "method": {"name": "r²SCAN supercell at one k-point, searched from several starting structures in PBEsol, corrected for its size, and set against HSE06's band edges", "program": "VASP 6.6.1, with our DFT code for the band edges and the permittivity, and pydefect 0.10.1 for the correction", "known_error": "Twenty-four acceptors' levels were 0.26 eV from measured ones on average, and mostly too deep; formation energies were 0.5 eV off for Schottky and Frenkel pairs, nearly all in halides, and a like calculation of neutral oxygen vacancies was 0.8 eV off."}, "notes": ["The remaining notes are on the crystal's structure and ground state.", "In our tests on oxides and fluorides of Cu or Ag that is beyond divalent, the gap in r²SCAN was typically 45 to 65% narrower than HSE06's, which may itself be too wide."], "caution": "Some of these results are doubtful; see the notes after them.", "values": {"host_band_gap_eV": 2.26, "stable_charges": null, "transition_levels": [{"charges": "+3/+2", "above_valence_band_eV": 0.35, "below_conduction_band_eV": 1.91}, {"charges": "+2/+1", "above_valence_band_eV": null, "below_conduction_band_eV": null}, {"charges": "+1/0", "above_valence_band_eV": null, "below_conduction_band_eV": null}, {"charges": "0/-1", "above_valence_band_eV": 2.01, "below_conduction_band_eV": 0.24}], "formation_energy_with_fermi_level_at_valence_band_top_eV": {"+3": 1.76, "+2": 2.11, "+1": null, "0": 5.62, "-1": 7.63}, "formation_energy_with_fermi_level_in_mid_gap_eV": null, "growth_for_these_energies": {"chemical_potentials_from_elements_at_0_K_eV": {"N": -1.24, "O": -0.02}, "in_equilibrium_with": ["the phases into which the crystal would decompose, in its place", "solid Y₂O₃ from the Materials Project", "solid Y₂O₂(O₂) (structure by analogy)", "solid YO(NO₃) from the Materials Project"]}, "unpaired_electrons": {"+3": 0, "+2": 1, "+1": 0, "0": 1, "-1": 0}, "capture_of_a_carrier": {"charge_before": -1, "captures": "hole", "zero_phonon_line_eV": 2.01, "relaxation_energy_eV": 0.65, "mean_phonon_energy_meV": 42, "huang_rhys_factor": 15.4, "classical_barrier_to_nonradiative_capture_eV": 0.72, "emission_peak_if_radiative_eV": 1.37, "emission_width_at_300_K_eV": 0.47}}, "structure": {"cell": {"a": 3.579, "b": 5.394, "c": 6.826, "alpha": 91.11, "beta": 102.29, "gamma": 91.53}, "sites": [["Y", "1a", 0, 0, 0], ["Y", "2i", 0.3908, 0.468, 0.73], ["Cu", "1b", 0, 0, 0.5], ["O", "2i", 0.1236, 0.8049, 0.302], ["O", "2i", 0.1499, 0.2904, 0.388], ["O", "2i", 0.4798, 0.7428, 0.9788]], "relaxed_in": "r²SCAN", "starting_structure": "a calculated one from the Open Quantum Materials Database"}, "ground_state": {"method": "r²SCAN", "program": "our DFT code", "energy_above_hull_meV_per_atom": 20, "magnetic_order": "none"}, "notes_on_the_results": {"notes": ["Charges from +3 to −1 were calculated, in a supercell of 60 atoms whose images lie 9.9 Å apart. There, at one mean-value k-point, away from Γ, VASP relaxed 21 defect structures with PBEsol, and then, with r²SCAN, the best at each charge that the defect held. A relaxation stops, often at its first step in the second functional, once it is predicted to gain under 4 meV more in the first or 8 meV in the second, and that gain is counted. One that runs out of steps may have up to 50 meV left. The size correction (after Kumagai and Oba) uses a static permittivity of 12 to 21 by axis. Of three sites it is on the one that is lowest at a charge of −1, by 0.07 and 1.30 eV in PBEsol. Its other charges were started only there, and on another site its levels may differ.", "Aligned by the mean electrostatic potential, HSE06's valence-band top lies 0.73 eV below r²SCAN's, and its conduction-band bottom 0.46 eV above r²SCAN's, whose gap is 1.07 eV with the supercell's settings. Unless it is said below, a deep level stays put while those edges move, so its depth changes by that edge's shift.", "At a charge of −1, it has 1 Cu at 1.87 Å and 4 Y at 2.34 to 2.57 Å, where O had 1 Cu at 1.87 Å and 3 Y at 2.35 to 2.47 Å. At a charge of 0, with one unpaired electron and 73% of the atoms' spin on one N, it has 1 Cu at 1.82 Å and 3 Y at 2.45 to 2.54 Å, where O had 1 Cu at 1.87 Å and 3 Y at 2.35 to 2.47 Å. At a charge of +2, with one unpaired electron and 57% of the atoms' spin on one N, it has 1 O at 1.31 Å, 1 Cu at 1.85 Å and 2 Y at 2.53 to 2.63 Å, where O had 1 Cu at 1.87 Å and 3 Y at 2.35 to 2.47 Å (of which 1 Y is now 2.72 Å away), and one O atom has moved 1.6 Å towards the defect's site. At a charge of +3, it has 1 O at 1.25 Å, 1 Cu at 1.81 Å and 1 Y at 2.57 Å, where O had 1 Cu at 1.87 Å and 3 Y at 2.35 to 2.47 Å (of which 2 Y are now 2.68 to 2.81 Å away), and lies 0.3 Å off the site, and one O atom has moved 1.9 Å towards the defect's site.", "By these energies the crystal can't form from O₂ at 1000 K and 1 bar (−1.10 eV for O), so, of the growths that its competing phases allow, the one that needs the least of that gas is taken, whether or not it is the best. These energies put the crystal 20 meV per atom above its competing phases of other formulas, which is within the functional's error, so it is taken as level with them, which narrows the chemical potentials' range or fixes them.", "At a charge of −1 the defect can capture a hole from the valence-band top, which frees 2.01 eV. The atoms then move, by 4.1 amu^½ Å in mass-weighted distance, and give 0.65 eV to phonons, so the emission peaks at 1.37 eV. Of that relaxation, 0.25 eV is the correction for the cell's size, mostly for the ions' polarisation beyond it. The motion and its forces are only those within the cell. By the forces that set off that motion, the phonons' mean energy is 42 meV, and so the Huang–Rhys factor is 15. That makes the band 0.39 eV wide at half its height in the cold, and 0.47 eV at 300 K. The two states' parabolas cross 0.72 eV up, which is the classical barrier to capture without light. Any error in HSE06's gap passes into these energies. Stiff modes rule the phonons' mean energy, so the Huang–Rhys factor is a lower bound. The hole is taken from its band's edge, though by this method it first traps itself in this crystal, by at least 0.58 eV, which would lower the zero-phonon line by as much. In our tests in GaN, this method's emission peaks were 0.15 to 0.9 eV too low.", "Not every starting structure settled in the search for a distortion that traps an electron at a charge of +1, so a lower state at a charge of 0 may have been missed.", "The closed shell at a charge of +1 came out unstable beside a stable open one, from whose structure it wasn't started. So a lower form or spin of it may have been missed, and its energy and levels aren't settled. That charge may be the lowest in mid-gap, so the energy there isn't settled.", "These numbers aren't settled, and are only for information. The charges that came out stable are +3, +2, 0 and −1. With the Fermi level at the valence-band top, the formation energy came out at 4.08 eV at a charge of +1. Counted from the valence-band top, the runs put the level (+2/0) at 1.75 eV. In mid-gap the formation energy came out at 4.37 eV.", "The level (+3/+2) lies inside r²SCAN's own valence band, and would leave the gap if it moved with that edge to HSE06's. The level (0/−1) lies inside r²SCAN's own conduction band, and would leave the gap if it moved with that edge to HSE06's. By this method, the last hole at a charge of +3 is bound hardly more deeply, if at all, than one that traps itself in the perfect crystal, which gains at least 0.58 eV with its self-interaction avoided. So it may belong or pass to the host, and that charge may not be stable. By this method, the last electron at a charge of −1 is bound hardly more deeply, if at all, than one that traps itself in the perfect crystal, which gains at least 0.42 eV with its self-interaction avoided. So it may belong or pass to the host, and that charge may not be stable. Its structure at a charge of +1 isn't described here, and may differ by bonds that are broken or made. Only the nearest neighbours are listed, so longer bonds may be left out."]}, "run_times": {"this_property": ["Our DFT code, r²SCAN single point (10 atoms, 84 k-points): 9 s on 4 vCPUs (AMD EPYC).", "Our DFT code, HSE06 single point with band energies (10 atoms, 128 k-points, bands at 1 k-point): 2.6 min on 16 vCPUs (AMD EPYC).", "Our DFT code, r²SCAN single point with band energies (10 atoms, 144 k-points, bands at 4 k-points): 10 s on 4 vCPUs (AMD EPYC).", "Our DFT code, r²SCAN DFPT Γ-point phonons, permittivity and Born charges with their ground state (10 atoms, 192 k-points, further k-points of its own for the field's response): 38 s on 16 vCPUs (Intel Xeon).", "pydefect, finite-size charge corrections, 22 runs: 2 to 3 s each on 4 vCPUs (AMD EPYC), summing to 48 s.", "Its runs, timed or not, include those on the perfect crystal, and any on an element, but not those behind its hull of competing phases."]}}